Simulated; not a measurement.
{"formula": "InSe", "space_group": "C2/m", "property": "electric field gradients and quadrupole couplings", "method": {"name": "r²SCAN+rVV10", "program": "dft", "known_error": "In our tests on 74 crystals, 83 quadrupole couplings of various elements lay typically 10% from the measured ones, and within 25% four times in five, though small ones can be far off."}, "notes": ["The gradients are for atoms at rest. Vzz is the tensor's principal value of largest size. A coupling is the size of eQVzz/h, for the isotope's tabulated quadrupole moment Q (Stone, IAEA, INDC(NDS)-0833, 2021).", "Spin–orbit coupling is left out, which can move the gradients at and beside In. In our tests it moved some heavy elements' by next to nothing, and Bi's in Bi₂Se₃ by over half.", "The remaining notes are on the crystal's structure and ground state.", "A crystal with this formula and space group has been made, but this one began from another, predicted structure, and needn't have the same arrangement of atoms.", "The gap in r²SCAN+rVV10 is typically 20 to 30% too narrow, by our tests."], "caution": "The crystal's structure or ground state is in some doubt; see the notes after the results.", "structure": {"cell": {"a": 11.366, "b": 4.035, "c": 6.113, "beta": 121.91}, "sites": [["In", "4i", 0.1393, 0, 0.0792], ["Se", "4i", 0.1883, 0, 0.6856]], "relaxed_in": "r²SCAN+rVV10", "starting_structure": "a calculated one from the Alexandria database"}, "values": {"sites": {"In": {"Vzz_1e21_V_per_m2": -14.8, "asymmetry": 0.59, "Vzz_axis": "towards a neighbouring In", "isotope": "115In", "quadrupole_coupling_size_MHz": 277, "highest_NQR_line_MHz": 44.8}, "Se": {"Vzz_1e21_V_per_m2": -6.94, "asymmetry": 0.09}}}, "ground_state": {"method": "r²SCAN+rVV10", "program": "dft", "energy_above_hull_meV_per_atom": 36, "magnetic_order": "none"}, "notes_on_the_results": {"notes": ["By Löwdin's projections, In's p orbital along the axis of Vzz holds 0.68 electrons, and the two across it 0.46 each on average. These counts move charge from anions to cations, so they compare only between sites with like neighbours, and to about 0.03 electron. In our tests such counts followed large changes of a gradient, but not always those of about 10%.", "The remaining notes are on the crystal's structure and ground state.", "The crystal lies 36 meV per atom above another structure of this formula, one from the Materials Project in space group R3m."]}, "run_times": {"this_property": ["r²SCAN+rVV10 single point with electric field gradients (4 atoms, 320 k-points): 12 s on 4 vCPUs (AMD EPYC).", "r²SCAN+rVV10 single point (4 atoms, 320 k-points): 12 s on 4 vCPUs (AMD EPYC).", "Together these used 96 vCPU-seconds."]}}